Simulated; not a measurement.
{"formula": "KMgF3", "space_group": "Pm-3m", "property": "the optical frequencies, with the atoms that move in each", "method": {"name": "lattice dynamics at Γ, starting from the crystal as relaxed in revPBE", "program": "our DFT code", "run_in": "revPBE", "as_run": ["Our DFT code calculated the vibrations at Γ by perturbation theory in revPBE, for the relaxed crystal."], "in_general": "The harmonic frequencies at the zone centre of the primitive cell are calculated in the ground state's own method and magnetic order, for a metal or an insulator. They leave out the longitudinal shift, anharmonicity and the rest of the zone, so they can't show that a crystal is stable. Against 15 or more crystals' measurements, r²SCAN's and HSE06's highest frequency was typically 2 or 3% off, more if soft. Our DFT code gives the force constants, or VASP the forces on displaced atoms, from which our own scripts take them. The scripts impose the crystal's symmetry and the acoustic sum rule, and find the modes."}, "notes": ["Our DFT code calculated the vibrations at Γ by perturbation theory in revPBE, for the relaxed crystal."], "structure": {"cell": {"a": 4.121}, "sites": [["K", "1a", 0, 0, 0], ["Mg", "1b", 0.5, 0.5, 0.5], ["F", "3c", 0, 0.5, 0.5]], "relaxed_in": "revPBE", "starting_structure": "a measured one from the Crystallography Open Database"}, "values": {"lowest_optical_vibration_at_Γ_in_cm⁻¹": 130, "highest_vibration_at_Γ_without_the_longitudinal_shift_in_cm⁻¹": 379}, "notes_on_the_results": {"notes": ["Optical vibrations at Γ in cm⁻¹, each with the element that has the largest share of its kinetic energy: 130 (×3, 67% K), 178 (×3, 100% F), 276 (×3, 55% Mg), 379 (×3, 80% F). In a polar crystal these are the transverse frequencies.", "Each element's frequency in cm⁻¹, if one of its atoms moved in every primitive cell, all in step, with the other atoms held, as a root mean square over sites and directions: K 110, Mg 268 and F 248. The root mean square of all the frequencies at Γ, with the three acoustic ones as zero, is 232 cm⁻¹."]}, "run_times": {"this_calculation": ["Our DFT code, revPBE DFPT Γ-point phonons with their ground state (5 atoms, 128 k-points): 6 s on 4 vCPUs (AMD EPYC)."]}}